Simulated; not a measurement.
{"formula": "Na2NpHfS4", "space_group": "P2/m", "property": "magnetic ground state among collinear orders", "method": {"name": "r²SCAN", "program": "dft", "known_error": "On compounds of Ce, Yb and the actinides in our tests, it told rightly whether a magnet has a net moment or is an antiferromagnet in 29 of 41, and gave moments to 30 of 43 that have no magnetic order."}, "notes": ["The moments are spins alone, and a site's is that within a sphere whose radius is about 0.4 of its atom's shortest bond.", "The values with spin–orbit coupling rest on a further run, with no atom moved and the spins started along c. All the others leave it out. A small change in an actinide's spin doesn't show that the coupling matters little.", "A partly filled 5f shell has several states in r²SCAN, and a calculation can end in one that is up to 0.1 eV per atom above the lowest, with another gap and another ranking of the magnetic orders. In our tests, r²SCAN's volumes for metals with moments on uranium, plutonium or americium ran from 6% too small to 15% too large.", "The moments on neptunium are the spins alone, without the orbital moment, which opposes the spin and is usually as large or larger. The real moments on neptunium, and their order, may be quite different, and in many such metals they vanish.", "The fillings of the 5f orbitals in these states weren't compared, so some of the difference between them may not be a coupling of the spins.", "DFT can miss strong correlation in the 5f bands of neptunium, so the real states at the Fermi level may be quite different.", "r²SCAN can give a metal moments that are too large, or that the real one lacks, and can choose the wrong order."], "caution": "Some of these results are doubtful; see the notes after them.", "structure": {"cell": {"a": 6.721, "b": 3.837, "c": 7.035, "beta": 108.05}, "sites": [["Na", "1a", 0, 0, 0], ["Na", "1e", 0.5, 0.5, 0], ["Np", "1f", 0, 0.5, 0.5], ["Hf", "1g", 0.5, 0, 0.5], ["S", "2m", 0.2672, 0, 0.7339], ["S", "2n", 0.2772, 0.5, 0.2781]], "relaxed_in": "r²SCAN", "starting_structure": "a calculated one from the Alexandria database"}, "values": {"magnetic_order": "antiferromagnetic", "kind_of_order_is_decided_in_this_method": true, "net_moment_μB_per_formula_unit": 0.0, "site_moments_μB": {"Np": [3.57, -3.57]}, "with_spin_orbit": {"sizes_of_spin_moments_μB": {"Np": 3.41}}, "without_it_on_the_same_k_points": {"sizes_of_spin_moments_μB": {"Np": 3.57}}, "list_of_orders": [{"order": "the ground state's order (spins opposed in all of the Np–Np pairs at 3.84 Å, none at 6.71 Å and none at 7.03 Å)", "energy_meV_per_magnetic_atom": -119}, {"order": "spins opposed in all of the Np–Np pairs at 3.84 Å, all at 6.71 Å and all at 7.03 Å", "energy_meV_per_magnetic_atom": -117}, {"order": "spins opposed in all of the Np–Np pairs at 3.84 Å, all at 6.71 Å and none at 7.03 Å", "energy_meV_per_magnetic_atom": -112}, {"order": "spins opposed in all of the Np–Np pairs at 3.84 Å, none at 6.71 Å and all at 7.03 Å", "energy_meV_per_magnetic_atom": -111}, {"order": "parallel spins", "energy_meV_per_magnetic_atom": 0}]}, "ground_state": {"method": "r²SCAN", "program": "dft", "energy_above_hull_meV_per_atom": 59}, "notes_on_the_results": {"notes": ["By their coarse meshes of k-points, the list's energies can be several meV off.", "Spins are opposed in all of the Np–Np pairs at 3.84 Å. The spins form alternating (010) layers, 3.8 Å apart.", "This is the lowest state found from eight collinear starts. The list's distances and energies, per Np, are from rougher runs with fewer k-points, on the structure relaxed from parallel spins. With the two compared states relaxed and with the full k-points, this state lies 115 meV per Np below parallel spins. The list leaves out further states, from −2.5 up."]}}